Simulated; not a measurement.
{"formula": "C12H14CuN4O4", "space_group": "Fdd2", "property": "orbital make-up of the electronic states", "method": {"name": "r²SCAN+rVV10, with Löwdin's projections of the states", "program": "our DFT code", "known_error": "In our tests on 61 crystals, our DFT code and VASP agreed within 0.05 eV on a centre and 1 point on a share nine times in ten, but another choice of orbitals often changes a share by 10 to 60% of itself, and typically moves a centre by 0.1 eV, or by 0.3 for an early metal's d and 0.7 for a metal's p."}, "notes": ["Our DFT code projects the states on free atoms' orbitals, made orthogonal by Löwdin's method, and our own script averages over energy, so counts and shares are approximate.", "A shell's centre is the mean energy of the middle 80% of its filled states, over all its element's atoms, and its marks are the means around their 10% and 90% points. Its count includes its share of the bonds, so a formally empty shell has one too.", "Energies are from the valence-band top, and states are counted down to −12 eV. A shell may have gaps between its marks, so its centre is a mean and needn't be a level. Weight in a distant band can pull a mark far out, and the centre too.", "The shares of the highest filled and the lowest empty state are means over any states that are degenerate with them. Those within 0.3 eV can differ, since a flatter band nearby can outweigh that state.", "The rest of the states lies in shells that aren't named, such as most elements' outer s, or in no orbital, as between the atoms. Most metals' empty p shells aren't projected on, so their neighbours' counts and shares take in part of that weight.", "The remaining notes are on the crystal's structure and ground state.", "r²SCAN binds monovalent Cu in oxides too weakly against divalent Cu and the metal, by about 0.1 eV for each Cu atom in our test against measurement. So it makes Cu₂O unstable against CuO and Cu, though the real one is stable.", "Without a U, the gap in r²SCAN+rVV10 of a compound with moments on an open d shell can be several times too narrow.", "r²SCAN+rVV10 can choose the wrong magnetic order, or give one to a crystal that really has none."], "caution": "Some of these results are doubtful; see the notes after them.", "structure": {"cell": {"a": 22.259, "b": 23.493, "c": 5.023}, "sites": [["Cu", "8a", 0, 0, 0.0058], ["C", "16b", 0.0512, 0.1943, 0.5001], ["C", "16b", 0.0618, 0.151, 0.2898], ["C", "16b", 0.088, 0.4291, 0.3259], ["C", "16b", 0.0929, 0.0941, 0.959], ["C", "16b", 0.1079, 0.1437, 0.1041], ["C", "16b", 0.1247, 0.3159, 0.9862], ["O", "16b", 0.0563, 0.427, 0.1218], ["O", "16b", 0.0768, 0.4617, 0.5246], ["N", "16b", 0.0228, 0.1086, 0.2487], ["N", "16b", 0.0415, 0.0731, 0.0531], ["H", "16b", -0.0131, 0.0973, 0.3667], ["H", "16b", 0.0177, 0.1789, 0.6414], ["H", "16b", 0.035, 0.2343, 0.4138], ["H", "16b", 0.0885, 0.2889, 0.0617], ["H", "16b", 0.0932, 0.2035, 0.6031], ["H", "16b", 0.0948, 0.039, 0.622], ["H", "16b", 0.1048, 0.3477, 0.8557]], "relaxed_in": "r²SCAN+rVV10", "starting_structure": "a measured one from the Crystallography Open Database"}, "values": {"filled_shells": {"Cu 3d": {"electrons_per_atom": 9.3, "centre_eV": -2.25, "lower_mark_eV": -4.6, "upper_mark_eV": -1.0}, "C 2p": {"electrons_per_atom": 2.7, "centre_eV": -5.33, "lower_mark_eV": -9.0, "upper_mark_eV": -1.7}, "O 2p": {"electrons_per_atom": 4.7, "centre_eV": -3.49, "lower_mark_eV": -7.5, "upper_mark_eV": -1.0}, "N 2p": {"electrons_per_atom": 3.4, "centre_eV": -5.71, "lower_mark_eV": -10.4, "upper_mark_eV": -1.2}, "H 1s": {"electrons_per_atom": 0.6, "centre_eV": -5.5, "lower_mark_eV": -9.1, "upper_mark_eV": -3.4}}, "shares_within_0.3_eV_of_the_valence_band_top_percent": {"O 2p": 34, "Cu 3d": 34, "N 2p": 15, "C 2p": 6, "the rest": 11}, "shares_within_0.3_eV_of_the_conduction_band_bottom_percent": {"Cu 3d": 58, "O 2p": 19, "N 2p": 10, "C 2p": 3, "the rest": 10}, "shares_of_the_highest_filled_state_percent": {"O 2p": 34, "Cu 3d": 33, "N 2p": 16, "C 2p": 6, "the rest": 10}, "shares_of_the_lowest_empty_state_percent": {"Cu 3d": 58, "O 2p": 18, "N 2p": 10, "C 2p": 3, "the rest": 10}}, "ground_state": {"method": "r²SCAN+rVV10", "program": "our DFT code", "energy_above_hull_meV_per_atom": 192, "magnetic_order": "antiferromagnetic"}, "notes_on_the_results": {"notes": ["What a shell has below the lowest energy that is counted, as in the 2s bands of N, O and F, is left out, so its count can be short. That limit may run through a band here, so the marks and centres of N 2p may depend on it.", "The remaining notes are on the crystal's structure and ground state.", "Its volume ends 6% smaller than in the measured structure from which it began."]}, "run_times": {"this_property": ["Our DFT code, r²SCAN+rVV10 single point with density of states (70 atoms, 6×6×6 k-mesh, 12×12×12 k-mesh for the density of states, spin-polarised): 39 min on 16 vCPUs (AMD EPYC)."]}}